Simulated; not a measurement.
{"film": "Mo", "face": "Mo(111)", "precursor": "MoCl4", "co_reactants": ["B2H6"], "about": "A calculated cycle of thermal atomic layer deposition (ALD), in growth on one face of the film itself, so it says nothing of nucleation on another material. Its values are calculated, and use a measurement only where they say so. The precursor and the process may never have been tried, and volatility wasn't calculated. * marks an adsorbed species, (g) a gas and (s) a solid. Formulas show which atoms are joined, and no multiple bonds.", "caveat": "In rev-vdW-DF2's tests of this slab with Cl, CO and an adatom, a finer k-mesh than the energies' moved an energy of adsorption by up to 0.03 eV (1.5%), a wider cell (where the site was the same) by 0.010 eV (0.6%), and more held layers by 0.06 eV (3.7%), where the percentages are of those energies' mean size.", "series": ["Thermal ALD on Mo(111) with B2H6, in which the metal's precursor changes", "Thermal ALD on Mo(111) from MoCl4, in which the co-reactant changes", "Thermal ALD from MoCl4 and B2H6, in which the film or its face changes"], "conditions": "MoCl4 at 10 Pa for 2 s, then B2H6 at 100 Pa for 10 s, each followed by 5 s in vacuum. Single MoCl4 units are in equilibrium with larger molecules, which are taken to land as such units with no barrier. Single BH3 units are in equilibrium with larger molecules, which are taken to land as such units with no barrier.", "method": {"slab": "The slab was cut from the crystal at rev-vdW-DF2's lattice (a = 3.149 Å), and is 9.7 Å thick, with its lowest 50% of atoms held. In rev-vdW-DF2 its surface energy is 8% above that of the lowest face that was tried, (110).", "dft": "Plane-wave PAW DFT in our DFT code. Each adsorbed fragment and each step was calculated alone on a slab about 11 to 14 Å wide. Learned potentials proposed poses and paths, and rev-vdW-DF2 gave the structures and the adsorbates' harmonic vibrations. r²SCAN+rVV10, optB88-vdW and RPBE are single points on those. optB88-vdW is close kin to rev-vdW-DF2, so their agreement shows little. RPBE has no dispersion, and can leave a molecule unbound on those structures, which acts as a false barrier to its landing, so its kinetics means little for bulky precursors.", "network": "The steps were listed by rule: the loss of each ligand, the scissions of small fragments, chosen transfers of H and of ligands, and the ways to volatile products. A step outside that list may be faster. A metal complex or silane that any of our cycles doses is taken only in the pose in which it lands, even where a step makes it on the face. Some have a form that is lower by 0.2 to about 2 eV, so such a step can be far too slow.", "rates": "Harmonic transition-state theory, on the adsorbates' own modes less a saddle's lowest, with those under 50 cm⁻¹ raised to that, and ideal gases with their full entropy. There's no tunnelling, and equivalent paths count once. Diffusion and a molecule's landing in its adsorbed state are assumed to have no barrier. An atom joins or leaves a solid, with no barrier, as a bare adatom. On a flat face a lone one usually lies well above the solid, so the last ligand may leave more easily at a real step or island. A metal atom can also do so with one of the face's O, as at a kink, and in a further run with one halogen. Either can give etching, which may or may not be real. Where DFT's layers of a compound film's own elements, or of Al or Zn, gather into islands, atoms also pass straight between those and the solids, which can speed etching as well as growth, though a step's values are a lone adatom's. Other atoms first have to leave theirs.", "simulation": "Our own mean-field rate equations, with 15 sites a nm² and nothing fitted to measurements, ran from the clean face for up to 100 cycles. Residues can go on building up for thousands, so even a growth that isn't marked as still changing may later fall, or stop. By-products never return, one with a metal, Si or B but no C or H leaves no faster than its vapour pressure in that functional allows (where it isn't also a reactant, and the calculated solids and 100 Pa of O2 can make it up; RPBE's is often many powers of ten above the others', and can give false etching), and the face keeps its structure. In a cycle, residues stay on top and block the face, and a solid that their chemical potentials favour is only noted. The precursor was also run by itself, on the steps that all its cycles on this face share, and once more with its metal's carbides, nitrides, oxides and phosphides free to grow and one atomic layer of the film within reach. Any carbon of its own can also become graphite, with no barrier, in a third such run, and in no other. In those three its own O, and its N except on a nitride, are crowded as its other fragments are. No other solid has a surface of its own, so the model can miss the growth of an oxide that ends a real window. The cycles ended sooner only where they repeated exactly, or were very slow to integrate. Any others are marked as still changing if their deposit varied by over 5% plus 0.005 atoms a nm² in the last 30, unless they swing. A swing's mean can depend on the time steps. Si or B that nothing takes up stays adsorbed, so its dose limits itself by assumption. Bare foreign adatoms that are under 1e-20 a site name no solid, unless the face also holds islands of them, or bare carbon chains.", "crowding": "A fragment's binding weakens as in DFT's layers of it, or of one with the same two or more atoms other than H, and steeply beyond the densest, which a small cell can make too sharp for a large ligand. Any other, and NH3, is raised by the layer's spreading pressure times its van der Waals footprint, and if it's volatile by at most its binding. Any attraction in DFT's layers is left out, unless single atoms gather into islands. A gas with a calculated vapour pressure counts as volatile above 1e-4 Pa, a sharp switch that can itself start or stop the growth. Only this cycle's own layers lend their curves, so another cycle on this face may crowd the same fragment differently. A molecule that may lie on top of the layer takes almost no room, so one that evaporates slowly can pile up past a layer. A metal complex's saddle is raised as its reactants are, and any other by the mean of its two sides. There are no hydrogen bonds between unlike species, so NH3 and H2O are hindered too much. In 5678 of our rev-vdW-DF2 calculations of a fragment or a saddle in a layer of another, made after this rule was chosen, the mean rise was 0.52 eV, and 0.80 eV by this rule, whose mean error was 0.50 eV (77% of the rises' mean size). 40% of those layers were of O, CO, Cl or F, and 75% on pure metals. A full layer can jam, since a step's products need their whole size in it, which can give a false lack of growth. Growth can be very sensitive to those sizes: making one residue 7% smaller cut one cycle's a hundredfold, and giving fragments that differ only in H their own sizes, in place of one, moved some onsets by over 200 K, in several functionals alike. The model also assumes that H crowds only H, that bare metal atoms crowd only each other, that a co-reactant's own O, N, halogen, Si, B, Al or Zn species crowd only each other (but for O beside a halide or oxide precursor), and that all the rest crowd each other. In DFT's layers those groups do crowd each other. The assumption stands in for a real layer's defects and for reactions on top of it, so the groups' amounts can add up to more than a real face holds. One further run has a single group. B with one or two H or halogens and no layer of its own is assumed to be crowded as B is, since by its footprint a full layer of B could never leave."}, "checks_against_measurements": ["This model missed our pass mark against published processes (70% of each outcome right, and temperatures within 50 K, better than guessing their median and 75% in order). So did an earlier version, whose cases guided its changes. It ran at its own doses, on flat faces, and is fitted to no case, but wasn't built blind to any. Growth counted, self-limited or not, at any temperature that the paper tried, unless one foreign solid stayed favoured. The figures are rev-vdW-DF2's. Its new cases are too few for a pass. Of 6 processes that grew the metal, it grew it in 3, but all of those are just old cases with one more dose. In 6 that grew an oxide or a nitride, it grew no metal, but nothing else either. For 7 precursors, its temperatures of decomposition were a mean 219 K from the published ones (42% of the absolute temperature; +162 K with its sign), or 120 K (23%; +40 K) if their carbon can become graphite, against 85 K for guessing their median. Many of the published ones are only upper bounds, and one is disputed. On the old cases, which are no test of the changes, it grew the metal in 19 of the 24 that did (RPBE in 4, and rev-vdW-DF2 in 2 if every adsorbate crowds every other), and wrongly in 3 of the 11 that didn't. It was off by 78 K (16%; +58 K) in 18 lowest reported temperatures of growth, against 47 K for guessing, and by 267 K (50%; +255 K) in 8 of decomposition, or 126 K (24%; +37 K) with graphite, against 86 K. Temperatures outside 50 to 650 °C count as those ends, and without graphite 9 of the 15 precursors didn't decompose below 650 °C. Most of the processes that grew the metal burn the ligands of Ru, Rh or Ir, and none confirms the model's growth from a chloride, or of a silicide or an aluminide.", "The model also missed our pass mark on published processes for Co, Cu, Ni, Pt, W and four nitrides, with no silicide or aluminide among them. They were listed beforehand, but the model was then changed after runs on closely related cycles, and a few weren't calculated. In rev-vdW-DF2 it grew the metal in 13 of 15 that did (7 if every adsorbate crowds every other, and 4 in RPBE), though two of those were only a Cu precursor's own decomposition. The count stayed at 13 until more of nitrogen's steps were added, which made it 14, but that came after these results had been seen, so the gain is no test. It grew the metal in just 2 of 12 more that had been set aside as poorer tests. It grew a conducting nitride in 2 of 10 that did, and only from 450 °C. Of 28 that gave an oxide, another nitride or nothing, it wrongly grew the conductor in 11 (4 with that crowding), and nothing in 14. With O₂ or O₃ as the only co-reactant, all 12 processes of Co, Cu, Ni and W really gave oxides, but it gave the metal in 7. It was off by a mean 122 K (23% of the absolute temperature; +89 K with its sign) in 11 lowest reported temperatures of growth, most of all on the nitrides, against 79 K for guessing their median. In 11 temperatures of decomposition, many only bounds and none on Cu or Ni, it was off by 264 K (51%; +264 K), or 135 K (26%; +84 K) with graphite, against 66 K. Those figures count as 650 °C the 2 that didn't grow below that, and the 7 that didn't decompose (1 with graphite).", "Against the tabulated enthalpies of 26 whole reactions of 12 precursors (halides, carbonyls and RuO₄), for each molecule of precursor, the mean absolute error was 1.57 eV (47% of the mean size) in rev-vdW-DF2, 1.59 (47%) in r²SCAN+rVV10, 1.94 (57%) in optB88-vdW and 1.76 (52%) in RPBE. Every one was too far uphill in every method, so the methods' spread doesn't show this error. VASP repeated three of them in all but RPBE, and was a further 0.05 to 0.36 eV uphill (2% to 13% of the error). In rev-vdW-DF2, 93 differences between them of over 0.3 eV (5.1 on average) were 15% off, and 95% had the right sign. So rev-vdW-DF2 missed our pass mark (0.5 eV and 15%). For 3 that burn two precursors' ligands, the mean absolute error was 5.53 eV (8.9% of the mean size) in rev-vdW-DF2, 4.46 (7.1%) in r²SCAN+rVV10, 5.67 (9.1%) in optB88-vdW and 4.88 (7.8%) in RPBE. So rev-vdW-DF2 missed our pass mark (the same).", "Against 15 barriers of small molecules on Ru, Rh, Ir and NiAl, derived from measurements (three are those of functionals that match molecular beams, one of them RPBE), the mean absolute error was 0.41 eV (46% of the mean size) in rev-vdW-DF2, 0.50 (55%) in r²SCAN+rVV10, 0.35 (39%) in optB88-vdW and 0.16 (18%) in RPBE. On average rev-vdW-DF2 put the 7 from the gas 0.56 eV (77%) too low, the 5 splittings on the surface 0.29 eV (31%) too low and the 3 recombinations 0.28 eV (22%) too high. In rev-vdW-DF2, 29 differences between them of over 0.2 eV (0.87 on average) were 58% off, and 86% had the right sign. So rev-vdW-DF2 missed our pass mark (0.2 eV and 25%, with differences under 50% off and 85% right in sign). RPBE met it. Trends between faces are barely tested. No measured case had a halogen, a precursor or a large ligand, or was on Mo or a silicide.", "Against 9 binding energies of H, O and small molecules on Ru, Rh and Ir, derived from measurements, the mean absolute error was 0.33 eV (29% of the mean size) in rev-vdW-DF2, 0.49 (43%) in r²SCAN+rVV10, 0.33 (29%) in optB88-vdW and 0.29 (25%) in RPBE. In rev-vdW-DF2, all of them were too strong. RPBE's error is mostly that of NH₃ and two alkanes, which it binds too weakly or not at all. In rev-vdW-DF2, 7 differences between them of over 0.2 eV (0.61 on average) were 25% off, and 100% had the right sign. So rev-vdW-DF2 missed our pass mark (0.2 eV and 25%, with differences under 50% off and 85% right in sign). Trends between faces are barely tested. No measured case had a halogen, a precursor or a large ligand, or was on Mo or a compound."], "this_network": {"fragments": 20, "steps": {"with a saddle": 16, "with an estimated top": 1, "dropped, since a fragment of theirs falls apart by itself": 7, "left out for want of a value": 2}, "layers": 4, "left_out": ["BH3* + Cl* → BH2* + HCl*", "BCl* + H* → HCl* + B*"]}, "how_steps_are_given": "Each functional's list is the reaction energy and the barrier (electronic, in eV), and log10 of the rate constant per second at 200, 300 and 400 °C. All are for the bare face, and count from reactants that lie apart, so crowding changes them. A rate is the constant times each reactant's coverage, and a landing's is for one site at its dose's pressure. The bonds and the prefactor are rev-vdW-DF2's, and the prefactor goes with the electronic barrier at 300 °C. The lists of fastest steps rank only scissions, chosen transfers and desorption, and not additions or most other reverse steps, which may be faster.", "cycle": {"simulation": "rev-vdW-DF2's at 375 °C", "outcome": "self-limited growth", "its last cycle's balance for each Mo atom, to two figures, without traces but with side reactions, which an endless supply of gas can make huge": "MoCl4(g) + 0.59 B2H6(g) + 0.088 BH3(g) → Mo(s) + 1.3 BCl3(g) + 1.8 H2(g) + 0.21 HCl(g)", "route": "One closed route along that cycle's net flows, for one unit of Mo. Others run beside it, so its net reaction needn't be the balance.", "net": {"reaction": "MoCl4(g) + 2/3 B2H6(g) → Mo(s) + 4/3 BCl3(g) + 2 H2(g)", "electronic energy, and free energy at 200, 300 and 400 °C with each gas at 1 bar, in eV": {"rev-vdW-DF2": [-1.39, -2.38, -2.54, -2.7], "r²SCAN+rVV10": [-0.95, -1.94, -2.1, -2.26], "optB88-vdW": [-1.15, -2.14, -2.3, -2.46], "RPBE": [-0.86, -1.86, -2.01, -2.18]}, "agreement": "The functionals agree on the sign at 300 °C, where they differ by up to 0.53 eV, or 24% of its mean size.", "by_other_methods": {"about": "Enthalpy at 298 K, partly from measurement. The gases and the solid's free atoms are in each method, in Gaussians, with rev-vdW-DF2's vibrations. The atoms condense by their elements' measured enthalpies of sublimation (CRC Handbook, 2000), and a compound forms from its elements in rev-vdW-DF2. It has no spin–orbit coupling, whose lowering of a heavy atom would put deposition further downhill. No rate or simulation uses it. Against the tabulated enthalpies of 12 reductions of gaseous halides and oxides by H₂, the mean absolute error was 0.46 eV (20% of the mean size) in ωB97M-V, 0.55 (23%) in ωB97M(2) and 0.35 (15%) in CCSD(T). So ωB97M-V missed our pass mark (0.5 eV and 15%). On the 26 reactions by which the slabs' methods were checked, the mean absolute error was 0.72 eV (21% of the mean size) in ωB97M-V, 0.85 (25%) in ωB97M(2) and 0.32 (9.4%) in CCSD(T). On the 3 that burn ligands, the mean absolute error was 1.68 eV (2.7% of the mean size) in ωB97M-V, 1.68 (2.7%) in ωB97M(2) and 0.32 (2.1%) in CCSD(T) (on the 1 that gave a value). No scored case had Rh or Ir.", "enthalpy_at_25_°C_eV": {"CCSD(T)": -2.54, "ωB97M-V": -2.48, "ωB97M(2)": -2.24}}}, "doses": [{"dose": "MoCl4", "sum": "MoCl4(g) + 4/3 B* → Mo(s) + 4/3 BCl3(g)", "steps": [{"step": "MoCl4(g) → MoCl4*", "rev-vdW-DF2": [-5.66, 0.0, 3.7, 3.7, 3.6], "r²SCAN+rVV10": [-5.83, 0.0, 3.7, 3.7, 3.6], "optB88-vdW": [-5.66, 0.0, 3.7, 3.7, 3.6], "RPBE": [-3.8, 0.0, 3.7, 3.7, 3.6]}, {"step": "MoCl4* → MoCl3* + Cl*", "note": "In DFT further bonds parted beyond its top.", "rev-vdW-DF2": [-2.11, 0.07, 11.5, 11.7, 11.7], "r²SCAN+rVV10": [-2.27, 0.06, 11.6, 11.7, 11.8], "optB88-vdW": [-2.0, 0.1, 11.2, 11.4, 11.5], "RPBE": [-2.28, 0.11, 11.1, 11.3, 11.4], "bonds_at_the_saddle": "Mo–Cl 2.63 Å", "log10_prefactor": 12.3}, {"step": "MoCl3* → MoCl2* + Cl*", "rev-vdW-DF2": [-0.18, 0.25, 10.2, 10.7, 11.0], "r²SCAN+rVV10": [-0.24, 0.28, 9.9, 10.4, 10.7], "optB88-vdW": [-0.18, 0.21, 10.5, 10.9, 11.2], "RPBE": [-0.14, 0.18, 10.9, 11.3, 11.5], "bonds_at_the_saddle": "Mo–Cl 3.53 Å", "log10_prefactor": 12.8}, {"step": "MoCl2* → MoCl* + Cl*", "rev-vdW-DF2": [-0.03, 0.23, 10.2, 10.7, 11.0], "r²SCAN+rVV10": [-0.07, 0.24, 10.1, 10.6, 10.9], "optB88-vdW": [-0.03, 0.24, 10.2, 10.6, 10.9], "RPBE": [0.03, 0.34, 9.1, 9.7, 10.2], "bonds_at_the_saddle": "Mo–Cl 3.09 Å", "log10_prefactor": 12.7}, {"step": "MoCl* → Mo* + Cl*", "rev-vdW-DF2": [0.15, 0.39, 8.5, 9.2, 9.7], "r²SCAN+rVV10": [0.15, 0.41, 8.2, 9.0, 9.5], "optB88-vdW": [0.14, 0.39, 8.5, 9.2, 9.7], "RPBE": [0.24, 0.52, 7.1, 8.1, 8.7], "bonds_at_the_saddle": "Mo–Cl 3.20 Å", "log10_prefactor": 12.6}, {"step": "Cl* + B* → BCl*", "times": "4/3", "rev-vdW-DF2": [0.76, 0.78, 3.3, 4.7, 5.8], "r²SCAN+rVV10": [0.93, 0.93, 1.8, 3.5, 4.7], "optB88-vdW": [0.79, 0.81, 3.0, 4.5, 5.5], "RPBE": [0.75, 0.81, 3.0, 4.5, 5.6], "bonds_at_the_saddle": "B–Cl 1.93 Å", "log10_prefactor": 11.6}, {"step": "BCl* + Cl* → BCl2*", "times": "4/3", "rev-vdW-DF2": [1.36, 1.44, -3.0, -0.3, 1.6], "r²SCAN+rVV10": [1.56, 1.65, -5.2, -2.2, 0.0], "optB88-vdW": [1.28, 1.37, -2.2, 0.3, 2.1], "RPBE": [1.26, 1.39, -2.5, 0.1, 2.0], "bonds_at_the_saddle": "Cl–B 2.21 Å", "log10_prefactor": 12.4}, {"step": "BCl2* + Cl* → BCl3*", "times": "4/3", "rev-vdW-DF2": [0.47, 0.52, 6.6, 7.6, 8.3], "r²SCAN+rVV10": [0.54, 0.59, 5.8, 6.9, 7.7], "optB88-vdW": [0.46, 0.5, 6.8, 7.7, 8.4], "RPBE": [0.47, 0.5, 6.8, 7.8, 8.4], "bonds_at_the_saddle": "Cl–B 2.30 Å", "log10_prefactor": 12.1}, {"step": "BCl3* → BCl3(g)", "times": "4/3", "rev-vdW-DF2": [2.58, 2.58, -10.8, -6.2, -3.0], "r²SCAN+rVV10": [2.89, 2.89, -14.1, -8.9, -5.2], "optB88-vdW": [2.62, 2.62, -11.2, -6.5, -3.2], "RPBE": [1.54, 1.54, 0.3, 3.0, 4.9], "log10_prefactor": 16.5}, {"step": "Mo* → Mo(s)", "reaction_energy_eV": {"rev-vdW-DF2": -0.21, "r²SCAN+rVV10": -0.24, "optB88-vdW": -0.19, "RPBE": -0.17}}]}, {"dose": "B2H6", "sum": "2/3 B2H6(g) → 2 H2(g) + 4/3 B*", "steps": [{"step": "B2H6(g) → 2 BH3*", "times": "2/3", "rev-vdW-DF2": [-3.64, 0.0, 5.2, 5.1, 5.1], "r²SCAN+rVV10": [-4.04, 0.0, 5.2, 5.1, 5.1], "optB88-vdW": [-3.34, 0.0, 5.2, 5.1, 5.1], "RPBE": [-2.65, 0.0, 5.2, 5.1, 5.1]}, {"step": "BH3* → BH2* + H*", "times": "4/3", "rev-vdW-DF2": [-0.24, 0.27, 10.8, 11.2, 11.5], "r²SCAN+rVV10": [-0.31, 0.26, 10.8, 11.3, 11.6], "optB88-vdW": [-0.23, 0.3, 10.4, 10.9, 11.3], "RPBE": [-0.27, 0.27, 10.8, 11.2, 11.5], "bonds_at_the_saddle": "B–H 1.66 Å", "log10_prefactor": 13.6}, {"step": "BH2* → BH* + H*", "times": "4/3", "rev-vdW-DF2": [0.14, 0.47, 8.8, 9.6, 10.2], "r²SCAN+rVV10": [0.1, 0.46, 8.9, 9.6, 10.2], "optB88-vdW": [0.12, 0.49, 8.6, 9.4, 10.0], "RPBE": [0.09, 0.47, 8.7, 9.5, 10.1], "bonds_at_the_saddle": "B–H 1.82 Å", "log10_prefactor": 13.7}, {"step": "BH* → B* + H*", "times": "4/3", "rev-vdW-DF2": [0.05, 0.48, 7.9, 8.6, 9.2], "r²SCAN+rVV10": [-0.05, 0.43, 8.4, 9.1, 9.6], "optB88-vdW": [0.07, 0.53, 7.4, 8.2, 8.8], "RPBE": [0.03, 0.5, 7.6, 8.4, 9.0], "bonds_at_the_saddle": "B–H 1.86 Å", "log10_prefactor": 12.8}, {"step": "2 H* → H2*", "times": "2", "rev-vdW-DF2": [0.9, 1.0, 2.9, 4.7, 6.0], "r²SCAN+rVV10": [1.05, 1.12, 1.6, 3.7, 5.1], "optB88-vdW": [0.91, 1.03, 2.6, 4.5, 5.8], "RPBE": [0.9, 1.0, 2.9, 4.7, 6.0], "bonds_at_the_saddle": "H–H 1.21 Å", "log10_prefactor": 13.5}, {"step": "H2* → H2(g)", "times": "2", "rev-vdW-DF2": [0.22, 0.22, 12.4, 12.7, 12.9], "r²SCAN+rVV10": [0.3, 0.3, 11.6, 12.0, 12.3], "optB88-vdW": [0.19, 0.19, 12.8, 13.0, 13.1], "RPBE": [0.03, 0.03, 13.0, 13.1, 13.1], "log10_prefactor": 14.7}]}]}, "competing_reactions": {"fastest_steps_of_each_reactant_and_ligand": {"MoCl4*": [{"step": "MoCl4* → MoCl2* + 2 Cl*, with no saddle by assumption", "note": "Many starts of MoCl4* fell apart as they relaxed on the learned potential PET-MAD, so the simulation lets it split and rejoin with no saddle, beside any path that has one. DFT didn't test that.", "reaction_energy_eV": {"rev-vdW-DF2": -2.3, "r²SCAN+rVV10": -2.51, "optB88-vdW": -2.18, "RPBE": -2.43}}, {"step": "MoCl4* → MoCl3* + Cl*", "values": "as above"}, {"step": "MoCl4* → MoCl4(g)", "rev-vdW-DF2": [5.66, 5.66, -41.3, -31.0, -23.8], "r²SCAN+rVV10": [5.83, 5.83, -43.1, -32.5, -25.1], "optB88-vdW": [5.66, 5.66, -41.3, -31.0, -23.8], "RPBE": [3.8, 3.8, -21.5, -14.7, -9.9], "log10_prefactor": 18.7}], "BH3*": [{"step": "BH3* → BH2* + H*", "values": "as above"}, {"step": "BH3* → BH3(g)", "rev-vdW-DF2": [2.84, 2.84, -13.5, -8.2, -4.6], "r²SCAN+rVV10": [3.1, 3.1, -16.3, -10.5, -6.5], "optB88-vdW": [2.64, 2.64, -11.3, -6.5, -3.1], "RPBE": [2.29, 2.29, -7.6, -3.4, -0.5], "log10_prefactor": 16.7}]}, "the_precursor_alone": {"about": "One dose and purge of the precursor on the clean face at 400 °C, in rev-vdW-DF2's simulation.", "gases_given_off_less_taken_up_per_nm2": {"MoCl4(g)": -2.5}, "left_on_each_nm2": {"MoCl3*": 3.1, "Mo*": 0.97, "Cl*": 0.58}, "one_of_its_routes": "1/3 Mo(s) + MoCl4(g) → 4/3 MoCl3*", "steps": [{"step": "MoCl4(g) → MoCl4*", "values": "as above"}, {"step": "MoCl4* → MoCl2* + 2 Cl*, with no saddle by assumption", "values": "as above"}, {"step": "MoCl2* + Cl* → MoCl3*", "times": "4/3", "rev-vdW-DF2": [0.18, 0.43, 7.7, 8.5, 9.1], "r²SCAN+rVV10": [0.24, 0.51, 6.8, 7.8, 8.4], "optB88-vdW": [0.18, 0.4, 8.1, 8.8, 9.3], "RPBE": [0.14, 0.32, 8.9, 9.5, 9.9], "bonds_at_the_saddle": "Mo–Cl 3.53 Å", "log10_prefactor": 12.3}, {"step": "Mo(s) → Mo*", "times": "1/3", "reaction_energy_eV": {"rev-vdW-DF2": 0.21, "r²SCAN+rVV10": 0.24, "optB88-vdW": 0.19, "RPBE": 0.17}}, {"step": "Mo* + Cl* → MoCl*", "times": "1/3", "rev-vdW-DF2": [-0.15, 0.24, 9.7, 10.1, 10.4], "r²SCAN+rVV10": [-0.15, 0.26, 9.4, 9.9, 10.3], "optB88-vdW": [-0.14, 0.25, 9.5, 10.0, 10.3], "RPBE": [-0.24, 0.27, 9.3, 9.8, 10.2], "bonds_at_the_saddle": "Mo–Cl 3.20 Å", "log10_prefactor": 12.2}, {"step": "MoCl* + Cl* → MoCl2*", "times": "1/3", "rev-vdW-DF2": [0.03, 0.26, 9.4, 9.9, 10.3], "r²SCAN+rVV10": [0.07, 0.3, 9.0, 9.5, 9.9], "optB88-vdW": [0.03, 0.27, 9.3, 9.8, 10.2], "RPBE": [-0.03, 0.3, 9.0, 9.5, 9.9], "bonds_at_the_saddle": "Mo–Cl 3.09 Å", "log10_prefactor": 12.2}]}, "by_thermodynamics": {"about": "Each reactant's most favourable overall reaction by itself or with the film, whatever its rate, among the calculated solids and this network's gases, by rev-vdW-DF2's free energy at 300 °C.", "MoCl4": {"reaction": "Mo(s) + MoCl4(g) → 2 MoCl2(s)", "electronic energy, and free energy at 200, 300 and 400 °C with each gas at 1 bar, in eV": {"rev-vdW-DF2": [-2.56, -1.34, -1.11, -0.87], "r²SCAN+rVV10": [-2.52, -1.3, -1.07, -0.83], "optB88-vdW": [-2.7, -1.48, -1.25, -1.01], "RPBE": [-1.09, 0.12, 0.36, 0.59]}, "agreement": "The functionals disagree on the sign at 300 °C, where they differ by up to 1.61 eV, or 170% of its mean size."}, "B2H6": {"reaction": "2 Mo(s) + B2H6(g) → 2 MoB(s) + 3 H2(g)", "electronic energy, and free energy at 200, 300 and 400 °C with each gas at 1 bar, in eV": {"rev-vdW-DF2": [-2.15, -3.48, -3.68, -3.89], "r²SCAN+rVV10": [-2.09, -3.41, -3.61, -3.82], "optB88-vdW": [-1.77, -3.1, -3.3, -3.51], "RPBE": [-1.76, -3.09, -3.29, -3.5]}, "agreement": "The functionals agree on the sign at 300 °C, where they differ by up to 0.39 eV, or 11% of its mean size."}}, "decomposition_in_the_gas": {"method": "Single points in Gaussian bases in our DFT code, on PBE0-D3(BJ) structures, for the single steps that a search with the learned potential OrbMol-v2 found likeliest. Saddles have transition-state theory's rates, and bonds that break without one a ceiling, from rejoining at every collision. The rates are for 10 Pa of the vapour in 100 Pa of N2, and are forward ones alone, so less is lost where the products rejoin. Surfaces, chains and routes of several steps aren't counted, and can be far faster. Against 5 measured rates of silanes' and aluminium alkyls' eliminations at high pressure, the rates were off by a mean factor of 18.1 in ωB97M-V, 19.8 in PBE0-D3(BJ) and 86.0 in r²SCAN-D4. As free-energy barriers, in ωB97M-V, 8 differences between them of over 0.2 eV (0.68 on average) were 29% off, and 100% had the right sign. So ωB97M-V missed our pass mark (tenfold, with differences under 50% off and 85% right in sign). No transition metal's rate was checked, nor the slowing at low pressure. These rates aren't in the simulation.", "MoCl4": {"fastest_at_400_°C": "MoCl4 → MoCl3 + Cl", "log10 of a ceiling on the calculated channels' forward rate per second at 200, 300 and 400 °C": {"ωB97M-V": [-19.1, -13.3, -9.4], "PBE0-D3(BJ)": [-20.2, -14.2, -10.2], "r²SCAN-D4": [-22.6, -16.1, -11.7], "ωB97M(2)": [-20.0, -14.1, -10.0], "CCSD(T)": [-18.8, -13.1, -9.2]}}, "B2H6": {"fastest_at_400_°C": "BH3 → BH + H2", "doubts": ["These are the rates of the route through single BH3 alone, and neither the vapour's rate nor a ceiling on it: at 300 °C it's mostly oligomers, which may decompose far faster by themselves.", "The splitting of B2H6 isn't counted as decomposition. In ωB97M-V, under 0.1% of the formula units in 10 Pa are single BH3 at 100 °C, and 12.3% at 400 °C. The total lacks their reactions with each other, and the oligomers' own channels."], "log10 of the calculated channels' forward rate per second at 200, 300 and 400 °C": {"ωB97M-V": [-31.9, -23.5, -17.6], "PBE0-D3(BJ)": [-34.6, -25.7, -19.4], "r²SCAN-D4": [-33.9, -25.1, -19.0], "ωB97M(2)": [-32.9, -24.3, -18.2], "CCSD(T)": [-30.6, -22.4, -16.6]}}}}, "simulated_growth": {"about": "Simulated every 25 °C. Growth is the metal's atoms a nm² in the last cycle, and counts from 0.15. It's unlimited, as in chemical vapour deposition, if it's over 30 or if a dose of the precursor by itself still deposits over a quarter as much after 200 to 1,900 s of it, on the shared steps, which lack any traps or routes that this cycle's add. That deposit may then still be changing, by tenfold or more. What one reactant deposits otherwise is named at about that share, and etching is a net loss of the metal. Such rates assume an endless supply of gas. Self-limited growth needn't be saturated, since the cycle may clear the residues that stop a reactant by itself. A window is where growth is self-limited, the metal's share of the deposit is within 9 at.% of the film's, the precursor doesn't go on depositing with its residues, and no foreign solid is named. One is named only if it's favoured at the end of every dose (in unlimited growth, of the precursor's), among the elements and the incomplete set of compounds, nearly all binary, that were calculated. The face also has to hold over one atom a nm² of each of its foreign elements, even if only in whole ligands, so a solid may be favoured within a window too. Of several, the one that gains most for each of its atoms is named, though another may be more stable. All four functionals put every checked deposition from a halide, a carbonyl or RuO4 too far uphill, by about half of its enthalpy's mean size, so a lack of growth, or etching, may be false even where they agree.", "doubt": "MoCl3 leaves as fast as its vapour pressure in the model allows at 350 to 425 °C in r²SCAN+rVV10. That rate is an upper bound, and the pressure can be several powers of ten off, so any etching, onset or end of growth there is unsure. Near or below the simulated amounts of B*, DFT's layers rebuild the face or react, so their saturation is unsure, and a real face may go on reacting.", "rev-vdW-DF2": {"outcomes": {"50 to 100 °C": "no growth of Mo, with solid MoB2 favoured", "125 to 150 °C": "no growth of Mo, with solid B favoured", "175 °C": "no growth of Mo, with solid MoB2 favoured", "200 °C": "self-limited growth, with solid MoB2 favoured", "225 to 300 °C": "self-limited growth, with solid MoB favoured", "325 to 650 °C": "self-limited growth"}, "°C": [100, 150, 200, 250, 300, 350, 400], "Mo in a cycle": [0, 0, 0.3, 0.99, 8.2, 19, 19], "Mo from the precursor alone": [0, 0, 0, -0.037, 0, 0, 0], "at_175_°C_where_the_cycles_give_no_growth": {"left_on_each_nm2": {"B*": 24, "MoCl3*": 3.0, "Cl*": 0.2, "Mo*": 0.17}, "most_limiting_step": "BCl* + Cl* → BCl2*, in the dose and purge of MoCl4. Its barrier on the bare face is 1.44 eV. Made ten times faster both ways, it raises the growth a few cycles later from 0.096 to 0.21, the most of 14 tried that pile up no residue. Over the last 20 of 200 more cycles the mean growth is 0.21 with that haste, and 0.096 without."}}, "r²SCAN+rVV10": {"outcomes": {"50 to 125 °C": "no growth of Mo, with solid MoB2 favoured", "150 to 200 °C": "no growth of Mo, with solid B favoured", "225 to 250 °C": "self-limited growth, with solid MoB2 favoured", "275 to 425 °C": "self-limited growth, with solid MoB favoured", "450 to 650 °C": "self-limited growth"}, "°C": [100, 150, 200, 250, 300, 350, 400], "Mo in a cycle": [0, 0, 0.014, 0.36, 1.2, 8.8, 6.0], "Mo from the precursor alone": [0, 0, 0, -0.0061, -0.23, -0.005, -0.021], "at_200_°C_where_the_cycles_give_no_growth": {"left_on_each_nm2": {"B*": 24, "MoCl3*": 3.1, "Mo*": 0.1, "H*": 0.083}, "most_limiting_step": "BCl* + Cl* → BCl2*, in the dose and purge of B2H6. Its barrier on the bare face is 1.65 eV. Made ten times faster both ways, it raises the growth a few cycles later from 0.014 to 0.06, the most of 12 tried that pile up no residue. Over the last 20 of 200 more cycles the mean growth is 0.06 with that haste, and 0.014 without."}}, "optB88-vdW": {"outcomes": {"50 to 75 °C": "no growth of Mo, with solid MoB2 favoured", "100 to 150 °C": "no growth of Mo, with solid B favoured", "175 to 200 °C": "self-limited growth, with solid MoB2 favoured", "225 to 300 °C": "self-limited growth, with solid MoB favoured", "325 to 650 °C": "self-limited growth"}, "°C": [100, 150, 200, 250, 300, 350, 400], "Mo in a cycle": [0, 0, 0.37, 1.2, 9.6, 19, 19], "Mo from the precursor alone": [0, 0, 0, -0.079, -0.026, 0, -0.013], "at_150_°C_where_the_cycles_give_no_growth": {"left_on_each_nm2": {"B*": 24, "MoCl3*": 3.1, "Mo*": 0.17}, "most_limiting_step": "MoCl2* → MoCl* + Cl*, in the dose and purge of B2H6. Its barrier on the bare face is 0.24 eV. Made ten times faster both ways, it raises the growth a few cycles later from 0.0034 to 0.027, the most of 15 tried that pile up no residue. Over the last 20 of 200 more cycles the mean growth is 0.027 with that haste, and 0.0034 without."}}, "RPBE": {"outcomes": {"50 to 175 °C": "no growth of Mo, with solid MoB2 favoured", "200 °C": "self-limited growth, with solid MoB2 favoured", "225 to 325 °C": "self-limited growth, with solid MoB favoured", "350 to 475 °C": "self-limited growth", "500 to 650 °C": "etching"}, "°C": [100, 150, 200, 250, 300, 350, 400], "Mo in a cycle": [0, 0, 0.22, 0.7, 2.6, 16, 16], "Mo from the precursor alone": [0, -0.092, 0, 0, -0.077, -0.53, -2.3], "at_175_°C_where_the_cycles_give_no_growth": {"left_on_each_nm2": {"B*": 24, "MoCl3*": 3.8, "Mo*": 0.44}, "most_limiting_step": "MoCl3* + Cl* → MoCl4*, in the dose and purge of B2H6. Its barrier on the bare face is 2.39 eV. Made ten times faster both ways, it raises the growth a few cycles later from 0.046 to 0.095, the most of 13 tried that pile up no residue. Over the last 20 of 200 more cycles the mean growth is 0.095 with that haste, and 0.046 without."}}, "rev-vdW-DF2, if every adsorbate crowds every other": {"50 to 150 °C": "no growth of Mo, with solid MoB favoured", "175 °C": "no growth of Mo, with solid MoB2 favoured", "200 to 225 °C": "no growth of Mo, with solid MoB favoured", "250 to 275 °C": "no growth of Mo, with solid MoB2 favoured", "300 °C": "no growth of Mo, with solid MoB favoured", "325 °C": "self-limited growth, with solid MoB favoured", "350 to 375 °C": "self-limited growth", "400 °C": "self-limited growth, with solid MoB favoured", "425 to 650 °C": "no growth of Mo, with solid MoB2 favoured"}, "rev-vdW-DF2, if a metal atom can join or leave the film with one halogen, as at a kink": {"50 to 100 °C": "no growth of Mo, with solid MoB2 favoured", "125 to 150 °C": "no growth of Mo, with solid B favoured", "175 to 200 °C": "self-limited growth, with solid MoB2 favoured", "225 to 300 °C": "self-limited growth, with solid MoB favoured", "325 to 650 °C": "self-limited growth"}}, "one_simulated_cycle": {"about": "Cycle 4 of rev-vdW-DF2's simulation at 375 °C, on each nm². Only the largest amounts are given.", "doses": [{"dose": "MoCl4", "gases_given_off_less_taken_up": {"BCl3(g)": 21, "MoCl4(g)": -19, "MoCl3(g)": 0.063}, "left_after_its_purge": {"BCl3*": 3.1, "MoCl3*": 2.8, "Mo*": 0.84, "Cl*": 0.68}}, {"dose": "B2H6", "gases_given_off_less_taken_up": {"H2(g)": 34, "B2H6(g)": -11, "HCl(g)": 3.9, "BCl3(g)": 2.5, "BH3(g)": -1.6, "BHCl2(g)": 0.0078}, "left_after_its_purge": {"B*": 24, "Cl*": 5.6, "Mo*": 0.84, "MoCl3*": 0.46}}]}, "simulated_window_up_to_400_°C": {"rev-vdW-DF2": "325 to 400 °C", "r²SCAN+rVV10": "none", "optB88-vdW": "325 to 400 °C", "RPBE": "350 to 400 °C", "agreement": "The functionals disagree on whether there is one.", "rev-vdW-DF2, if every adsorbate crowds every other": "350 to 375 °C", "rev-vdW-DF2, if the steps whose tops weren't found have no barrier": "325 to 400 °C", "rev-vdW-DF2, if a metal atom can join or leave the film with one halogen, as at a kink": "325 to 400 °C", "caveat": "Within rev-vdW-DF2's window, a long dose of the precursor by itself favours solid MoCl2. It might go on decomposing on that solid, which the model can't show, so a real window may end far lower.", "solids_within_a_cycle": "At 375 °C rev-vdW-DF2 favours solid MoCl2 after MoCl4, by 0.07 eV an atom; and B after B2H6, by 2.14 eV an atom. The model keeps such atoms on top, for another dose to remove, so a real film may be less pure, or that solid.", "self-limited growth, without the window's other conditions": {"rev-vdW-DF2": "200 to 400 °C", "r²SCAN+rVV10": "225 to 400 °C", "optB88-vdW": "175 to 400 °C", "RPBE": "200 to 400 °C"}}}